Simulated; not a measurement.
{"formula": "CaPdScO4", "space_group": "C2/c", "property": "band gap and magnetic moments under pressure", "method": {"name": "r²SCAN, from cells of slightly less and more volume with the shape and atoms relaxed, at 0 K", "program": "dft", "known_error": "In our tests of r²SCAN on nine mostly stiff crystals without moments, the gap's dE/d ln V was on average 1.0 eV from the measured one and its dE/dP 7 meV per GPa, though a soft crystal's error per GPa can be many times that, and those tests say nothing of a magnet's slopes."}, "notes": ["The remaining notes are on the crystal's structure and ground state.", "r²SCAN can choose the wrong magnetic order, or give one to a crystal that really has none."], "caution": "Some of these results are doubtful; see the notes after them.", "values": {"gap_slope_with_pressure_meV_per_GPa": null, "gap_slope_with_log_volume_eV": null, "least_direct_gap_slope_with_log_volume_eV": 0.25, "log_moment_slope_with_log_volume": 0.64, "hydrostatic_bulk_modulus_GPa": 112}, "structure": {"cell": {"a": 9.493, "b": 7.536, "c": 6.576, "beta": 131.33}, "sites": [["Ca", "4e", 0, 0.4241, 0.25], ["Pd", "4c", 0.25, 0.25, 0], ["Sc", "4a", 0, 0, 0], ["O", "8f", 0.0181, 0.278, 0.9652], ["O", "8f", 0.1891, 0.0131, 0.4316]], "relaxed_in": "r²SCAN", "starting_structure": "a calculated one from the Alexandria database"}, "ground_state": {"method": "r²SCAN", "program": "dft", "energy_above_hull_meV_per_atom": 91, "band_gap_eV": 0.71, "magnetic_order": "antiferromagnetic"}, "notes_on_the_results": {"notes": ["With 2% less and more volume (steps of 0.02 in ln V), and the shape and atoms relaxed, in the same magnetic order, the pressure changes by +2.30 and −2.19 GPa, which is a bulk modulus of 112 GPa. Each 1% of volume changes a by 0.05%, b by 0.72% and c by 0.09%, and the angles too.", "The r²SCAN gap changes by −7 meV when squeezed and by −2 meV when stretched. Those make no single slope. The squeezed side alone gives a dE/d ln V of 0.33 eV and the stretched side −0.10, and neither counts as a result.", "The least direct gap changes by −6 meV when squeezed and by +4 meV when stretched, so its dE/d ln V is 0.25 eV and its dE/dP is −2.2 meV per GPa.", "The integral of the spin density's size, which is 0.13 μB per atom, changes by −1.25% when squeezed and by +1.31% when stretched, so d ln m/d ln V is 0.64.", "A slope of under 1 eV in the volume is within the method's error, so even its sign is unsure.", "The remaining notes are on the crystal's structure and ground state.", "The crystal's relaxation began in space group Imma with 14 atoms in the primitive cell, and didn't keep that symmetry.", "Without a U, the gap in r²SCAN of a compound with moments on an open d shell can be several times too narrow."]}, "run_times": {"this_property": ["r²SCAN relaxation in a fixed cell, 7 runs (28 atoms, 108 k-points, spin-polarised): from 56 s (1 step) to 2.0 min (4 steps) on 16 vCPUs (Intel Xeon), summing to 10 min.", "r²SCAN single point, 3 runs (14 atoms, 6×6×6 k-mesh, spin-polarised): 17 to 82 s each on 16 vCPUs (Intel Xeon), summing to 2.0 min.", "r²SCAN single point with band energies, 3 runs (14 atoms, 6×6×6 k-mesh, spin-polarised): from 18 s (bands at 80 k-points) to 22 s (bands at 82 k-points) on 16 vCPUs (Intel Xeon), summing to 59 s.", "Together these used 3.6 vCPU-hours."]}}